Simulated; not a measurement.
{"formula": "AuSe4S2Br2", "space_group": "P-1", "property": "relaxed structure and formation energy", "method": {"name": "r²SCAN+rVV10", "program": "dft", "known_error": "On crystals of molecules or chains in our tests, it missed measured formation enthalpies by 0.07 eV per atom and volumes by 3% on average. Its competing phases and elements may have used any of our builds. Put on one zero, their energies agreed within 0.13 meV per atom in nine of ten, but about one magnetic run in fifty ended in another state."}, "notes": ["The values with spin–orbit coupling rest on a further run, with no atom moved and the spins started along c. All the others leave it out.", "The hull is built from a list of measured and predicted phases of these elements, in the same method. Most of those were relaxed by a learned potential and then loosely by DFT, which in a few left the potential's cell as it was.", "In our tests the cohesive energies of 22 transition metals missed by 0.4 eV per atom on average, and a compound carries its elements' errors in proportion.", "A label such as Se1 counts that element's sites, in the structure's order.", "Our list of phases has no other structure of this formula, so none was compared.", "Its gap is called direct or indirect in the zone of the magnetic cell, which is twice as large as the crystal's primitive cell and folds its bands.", "r²SCAN+rVV10 can choose the wrong magnetic order, or give one to a crystal that really has none."], "caution": "Some of these results are doubtful; see the notes after them.", "values": {"formation_energy_eV_per_atom": -0.032, "energy_above_hull_meV_per_atom": 51, "cohesive_energy_eV_per_atom": 2.67, "band_gap_eV": 0.35, "gap_is_direct": false, "least_direct_gap_eV": 0.48, "density_g_per_cm3": 5.17, "volume_Å3_per_atom": 26.28, "magnetic_order": "antiferromagnetic", "kind_of_order_is_decided_in_this_method": true, "net_moment_μB_per_formula_unit": 0.0, "formation_energy_with_spin_orbit_eV_per_atom": -0.028, "band_gap_with_spin_orbit_eV": 0.35, "dimensions_of_bonding": 1, "is_polar": false, "nearest_neighbours_Å": {"Se–S": 2.2, "Au–Se": 2.53, "Au–Br": 2.62}, "neighbours": {"Au": "2 Se at 2.53 Å and 4 Br (2 at 2.62 and 2 at 3.31 Å) [AuSe₂Br₂ square, angles 83 to 97°]", "Se1": "1 S at 2.20 Å and 1 Se at 2.42 Å (S–Se–Se 97°)", "Se2": "1 S at 2.25 Å, 1 Se at 2.42 Å and 1 Au at 2.53 Å", "S": "2 Se at 2.20 and 2.25 Å (99° apart)", "Br": "2 Au at 2.62 and 3.31 Å (93° apart)"}, "lowest_mixture_of_other_formulas": [{"formula": "AuSeBr", "space_group": "Pnma", "share_of_atoms": 0.333, "formation_energy_eV_per_atom": -0.186, "structure_is_from": "the Materials Project"}, {"formula": "Se", "share_of_atoms": 0.306}, {"formula": "S", "share_of_atoms": 0.222}, {"formula": "SeBr4", "space_group": "C2/c", "share_of_atoms": 0.139, "formation_energy_eV_per_atom": -0.154, "structure_is_by_analogy": true}], "energy_above_that_mixture_meV_per_atom": 51}, "structure": {"cell": {"a": 4.321, "b": 7.555, "c": 7.897, "alpha": 67.32, "beta": 88.76, "gamma": 84.13}, "sites": [["Au", "1a", 0, 0, 0], ["Se", "2i", 0.0783, 0.5231, 0.7575], ["Se", "2i", 0.1671, 0.7238, 0.2973], ["S", "2i", 0.1283, 0.2312, 0.4818], ["Br", "2i", 0.4271, 0.8264, 0.8612]], "relaxed_in": "r²SCAN+rVV10", "before_relaxation": {"source": "a calculated one, made by putting other elements into a structure from the Materials Project or the Crystallography Open Database and relaxing it with the learned potential PET-OMat", "space_group": "P-1", "cell": {"a": 5.126, "b": 7.709, "c": 8.197, "alpha": 67.79, "beta": 80, "gamma": 86.63}, "sites": [["Au", "1a", 0, 0, 0], ["Se", "2i", 0.0369, 0.5349, 0.7415], ["Se", "2i", 0.1577, 0.7386, 0.2738], ["S", "2i", 0.1158, 0.2462, 0.4819], ["Br", "2i", 0.3616, 0.8679, 0.8266]]}}, "notes_on_the_results": {"notes": ["DFT reaches this structure both by itself and after a learned potential has taken the relaxation's first steps. No distortion of lower symmetry was looked for, except any that an order of spins or orbitals brings, so the crystal may be unstable against one.", "The crystal's relaxation moved far from the starting structure.", "Through its 4 Br, Au shares edges with 2 Au. That count leaves out Se and S.", "The strongest bonds, judged by their lengths, form chains, and the shortest contact between those is Se–Br at 3.22 Å.", "The formation energy is relative to fcc Au, trigonal Se, orthorhombic S₈ and solid Br₂.", "In r²SCAN+rVV10, a gap as narrow as this crystal's is often half the real one, or less."]}, "run_times": {"relaxation_and_ground_state": ["The learned potential PET-MAD, first guess at the structure, which DFT may not use (9 atoms): 15 s on 4 vCPUs (Intel Xeon).", "r²SCAN+rVV10 single point, 22 runs (spin-polarised): from 7 s (9 atoms, 54 k-points, light settings) to 31 s (9 atoms, 240 k-points) on 16 vCPUs, summing to 4.9 min.", "r²SCAN+rVV10 single point, 2 runs (9 atoms): 13 s (54 k-points, light settings) and 20 s (36 k-points, spin-polarised) on 4 vCPUs (Intel Xeon).", "r²SCAN+rVV10 relaxation, 7 runs (spin-polarised): from 9 s (9 atoms, 48 k-points, 2 steps) to 96 s (9 atoms, 84 k-points, 14 steps) on 16 vCPUs (Intel Xeon), summing to 4.5 min.", "r²SCAN+rVV10 single point with band energies, 4 runs (18 atoms, spin-polarised): from 28 s (100 k-points, bands at 15 k-points) to 1.9 min (100 k-points, bands at 60 k-points) on 16 vCPUs, summing to 4.0 min.", "r²SCAN+rVV10+SOC single point with band energies (18 atoms, 30 k-points, bands at 16 k-points): 77 s on 16 vCPUs (Intel Xeon).", "Together these used 4.0 vCPU-hours."]}}